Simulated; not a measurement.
{"formula": "SrYAgTeSe2", "space_group": "Cmcm", "property": "orbital make-up of the electronic states", "method": {"name": "r²SCAN+rVV10, with Löwdin's projections of the states", "program": "our DFT code", "known_error": "In our tests on 61 crystals, our DFT code and VASP agreed within 0.05 eV on a centre and 1 point on a share nine times in ten, but another choice of orbitals often changes a share by 10 to 60% of itself, and typically moves a centre by 0.1 eV, or by 0.3 for an early metal's d and 0.7 for a metal's p."}, "notes": ["Our DFT code projects the states on free atoms' orbitals, made orthogonal by Löwdin's method, and our own script averages over energy, so counts and shares are approximate.", "A shell's centre is the mean energy of the middle 80% of its filled states, over all its element's atoms, and its marks are the means around their 10% and 90% points. Its count includes its share of the bonds, so a formally empty shell has one too.", "Energies are from the valence-band top, and states are counted down to −12 eV, or −17 for Y 4d, Te 5s, Te 5p and Se 4p. A shell may have gaps between its marks, so its centre is a mean and needn't be a level. Weight in a distant band can pull a mark far out, and the centre too.", "The shares of the highest filled and the lowest empty state are means over any states that are degenerate with them. Those within 0.3 eV can differ, since a flatter band nearby can outweigh that state.", "The rest of the states lies in shells that aren't named, such as most elements' outer s, or in no orbital, as between the atoms. Most metals' empty p shells aren't projected on, so their neighbours' counts and shares take in part of that weight.", "The empty d shell of Sr is projected on for the shares, and not for the counts.", "The d shells of Sr and Y are wide enough to take in part of the neighbours' states, so their weight in the filled states can be too high.", "These states are calculated without spin–orbit coupling, which would split Se 4p and Te 5p.", "The remaining notes are on the crystal's structure and ground state.", "r²SCAN+rVV10 puts Cu's and Ag's filled d levels too high, so such a compound's gap is typically 0.6 to 1.1 eV too narrow, and can close.", "With spin–orbit coupling a gap in r²SCAN+rVV10 is usually too narrow, so it needn't be nearer the real one than the gap without."], "structure": {"cell": {"a": 4.195, "b": 14.216, "c": 11.158}, "sites": [["Ag", "4c", 0, 0.4761, 0.25], ["Sr", "4c", 0, 0.7788, 0.25], ["Y", "4a", 0, 0, 0], ["Te", "4c", 0, 0.1014, 0.25], ["Se", "8f", 0, 0.3667, 0.0613]], "relaxed_in": "r²SCAN+rVV10", "starting_structure": "a calculated one from the Open Quantum Materials Database"}, "values": {"filled_shells": {"Ag 4d": {"electrons_per_atom": 9.8, "centre_eV": -4.48, "lower_mark_eV": -5.0, "upper_mark_eV": -2.3}, "Y 4d": {"electrons_per_atom": 1.8, "centre_eV": null, "lower_mark_eV": null, "upper_mark_eV": -1.3}, "Te 5s": {"electrons_per_atom": 1.8, "centre_eV": -11.05, "lower_mark_eV": -11.2, "upper_mark_eV": -8.8}, "Te 5p": {"electrons_per_atom": 4.9, "centre_eV": -2.41, "lower_mark_eV": -4.7, "upper_mark_eV": -0.7}, "Se 4p": {"electrons_per_atom": 4.9, "centre_eV": -2.54, "lower_mark_eV": -4.4, "upper_mark_eV": -1.2}}, "shares_within_0.3_eV_of_the_valence_band_top_percent": {"Te 5p": 55, "Se 4p": 25, "Ag 4d": 12, "Sr 4d": 5, "Y 4d": 2, "the rest": 2}, "shares_within_0.3_eV_of_the_conduction_band_bottom_percent": {"Y 4d": 60, "Sr 4d": 25, "Se 4p": 5, "Ag 4d": 2, "Te 5p": 1, "the rest": 7}, "shares_of_the_highest_filled_state_percent": {"Te 5p": 60, "Se 4p": 24, "Ag 4d": 10, "Sr 4d": 5, "the rest": 1}, "shares_of_the_lowest_empty_state_percent": {"Y 4d": 59, "Sr 4d": 26, "Se 4p": 3, "Ag 4d": 3, "Te 5s": 1, "Te 5p": 1, "the rest": 8}}, "ground_state": {"method": "r²SCAN+rVV10", "program": "our DFT code", "energy_above_hull_meV_per_atom": 77, "magnetic_order": "none"}, "notes_on_the_results": {"notes": ["Part of Y 4d lies far down, among the s bands, which pull its lower mark down to −10.2 eV, and can pull its centre too, which comes out at −3.21 eV, so neither is given as a value."]}, "run_times": {"this_property": ["Our DFT code, r²SCAN+rVV10 single point with density of states, 2 runs (12 atoms, 108 k-points, 980-point k-mesh for the density of states): 38 to 47 s each on 16 vCPUs (AMD EPYC).", "Of these, the runs added for the analysis of the shells (methods run: r²SCAN+rVV10) used 13 vCPU-minutes.", "Of these, the runs added for the analysis of the band edges (methods run: r²SCAN+rVV10) used 10 vCPU-minutes.", "A calculation may also rest on runs that weren't added for it."]}}